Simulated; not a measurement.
{"formula": "La3AsO6", "space_group": "Cmc2_1", "property": "spontaneous polarisation and its reversal", "method": {"name": "r²SCAN, by the Berry phase along a path from a relaxed non-polar structure, at 0 K", "program": "The DFT code, with our own scripts for that structure, the path, the branch and the barrier", "known_error": "No measurement tests this route's polarisation, but those of 22 ferroelectric phases were typically 28% from the measured ones in our tests."}, "notes": ["The polarisation by this route is the change from the reference, a non-polar structure halfway to the reversed crystal, on the one branch that the Berry phase follows over 7 points of a path from there to the crystal, which are interpolated and not relaxed. It is the charge that this route carries, and one that moves other atoms, or turns whole molecules, can give another size or the opposite sign.", "The reference was relaxed with its symmetry held, and is given with its own axes, origin and order of sites.", "The reference is the top of the path. Another route could be easier.", "The ideal field comes from the path's steepest slope of the energy against the polarisation, with the whole crystal turning over at once. Real crystals switch at far lower fields, by moving the walls between domains, if they don't break down first.", "Of six far references that were found, DFT was given only the one that a learned potential, PET-OMat, chose after relaxing each itself. No value here is the potential's.", "References were sought only in the crystal's primitive cell. An antipolar order that needs a larger cell wasn't tried, and could lie far lower, even below the crystal.", "Beside a near reference, a far one is taken for the top of the polar well only where a firm path with a low barrier leads to it.", "The remaining notes are on the crystal's structure and ground state.", "The gap in r²SCAN is typically 20 to 30% too narrow, by our tests."], "caution": "Some of these results are doubtful; see the notes after them.", "structure": {"cell": {"a": 9.345, "b": 11.714, "c": 6.206}, "sites": [["La", "4a", 0, 0.0998, 0], ["La", "8b", 0.197, 0.3913, 0.0396], ["As", "4a", 0, 0.3267, 0.5965], ["O", "4a", 0, 0.2814, 0.1247], ["O", "4a", 0, 0.4549, 0.7615], ["O", "8b", 0.1455, 0.2498, 0.7169], ["O", "8b", 0.1626, 0.0107, 0.2707]], "relaxed_in": "r²SCAN", "starting_structure": "a calculated one from the Alexandria database"}, "values": {"spontaneous_polarisation_μC_per_cm2": null, "switching_barrier_upper_bound_meV_per_atom": 171, "polar_well_depth_upper_bound_meV_per_atom": 171, "ideal_switching_field_upper_bound_MV_per_cm": 130, "polarisation_by_this_route_μC_per_cm2": 20.3, "its_components_along_the_axes_μC_per_cm2": {"c": -20.3}, "quanta_between_branches_μC_per_cm2": {"c": 29.3}, "shifts_along_the_polarisation_Å": {"La1": 0.63, "La2": 0.39, "As": 0.03, "O1": -0.14, "O2": 0.56, "O3": -0.71, "O4": 0.5}, "reference_band_gap_eV": 1.86, "reference_energy_above_the_crystal_meV_per_atom": 171, "reference_structure": {"space_group": "Cmcm", "cell": {"a": 9.405, "b": 12.511, "c": 6.061}, "sites": [["La", "4c", 0, 0.4064, 0.25], ["La", "8g", 0.1806, 0.0897, 0.25], ["As", "4c", 0, 0.8108, 0.25], ["O", "4a", 0, 0, 0], ["O", "4c", 0, 0.2219, 0.25], ["O", "8e", 0.3394, 0, 0], ["O", "8g", 0.146, 0.7309, 0.25]]}}, "ground_state": {"method": "r²SCAN", "program": "dft", "energy_above_hull_meV_per_atom": 43, "magnetic_order": "none"}, "notes_on_the_results": {"notes": ["The polarisation is given as this route's and not as the crystal's, since the route breaks covalent bonds of As and O, and so doesn't show that a field could reverse the crystal.", "The shifts of the crystal's sites run from the reference to the crystal, and are measured from the mean of the O atoms. The largest shift in any direction is 0.77 Å, of O.", "The path has a gap at every point that was calculated.", "Another reference, in space group C2/c, lies 186 meV per atom above the crystal. Its unrelaxed path's barrier is 186 meV per atom. By that route the polarisation would be 67.6 μC/cm² along +c, since other atoms end in other places, and so more or less charge is carried across the crystal.", "The search went on to far references, which take a large shear, or a shift of over 1.2 Å for some atom or 0.56 Å as a root mean square. Their paths' values are printed only for comparison, since a real crystal may well not switch by so long a route.", "A far one, in space group P2_1/m, lies 110 meV per atom above the crystal. Its unrelaxed path's barrier is 124 meV per atom, and it carries 67.6 μC/cm²."]}, "run_times": {"this_property": ["r²SCAN relaxation, 5 runs (20 atoms): from 7 s (36 k-points, 2 steps) to 19 s (30 k-points, 11 steps) on 16 vCPUs (AMD EPYC), summing to 58 s.", "r²SCAN relaxation (20 atoms, 24 k-points, 2 steps): 14 s on 4 vCPUs (AMD EPYC).", "r²SCAN single point (20 atoms, 96 k-points): 27 s on 4 vCPUs (AMD EPYC).", "r²SCAN single point, 2 runs (20 atoms): 12 s (120 k-points) and 12 s (150 k-points) on 16 vCPUs (AMD EPYC).", "r²SCAN single point with band energies, 4 runs (20 atoms): from 12 s (24 k-points, bands at 56 k-points) to 16 s (36 k-points, bands at 78 k-points) on 16 vCPUs (AMD EPYC), summing to 55 s.", "r²SCAN single point with band energies, 3 runs (20 atoms): from 15 s (24 k-points, bands at 7 k-points) to 28 s (36 k-points, bands at 23 k-points) on 4 vCPUs (AMD EPYC), summing to 60 s.", "r²SCAN single point with Berry-phase polarisation, 22 runs (20 atoms, 150 k-points): 11 to 22 s each on 16 vCPUs (AMD EPYC), summing to 6.3 min.", "The learned potential PET-OMat, screening of polarisation-switching paths (20 atoms, 6 paths): 22 s on 4 vCPUs (Intel Xeon).", "Together these used 2.4 vCPU-hours."]}}